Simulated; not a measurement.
{"material": "amorphous SiO₂/largely crystalline HfO₂ with an oxide layer of 75% Lu and 25% Pm", "family": "dipole layers between amorphous silica and largely crystalline hafnia", "design": {"dopant": "Pm", "codopant": "Lu", "share": 75}, "added_cations_1e14_per_cm2": {"Lu": 5.44, "Pm": 1.81}, "method": "Learned potentials made this structure. NEP89 quenched the two films, and PET-MAD relaxed them, and then, with every mass set to 25 u, melted the middle of the stack at 5000 K, held it at 3200 K for 4.5 ps, cooled it to 1400 K in 9 ps and then to 100 K, and relaxed it. r²SCAN in our DFT code at 500 eV (PAW, Γ point, dipole correction) then relaxed it for up to 12 steps, towards 0.12 eV/Å. Atoms tagged 0 stayed where the potentials put them, and those tagged 2 moved as one body. The undoped stacks' and crystalline oxides' values were calculated beforehand in our DFT code, with the same PAW files. A threshold shift is the vacuum step of a blank, which is the same stack with a layer of HfO₂, less this stack's. The learned potential is poor for open 4f shells, so it melted La in place of Pm, and only the DFT relaxation tells the two apart. There Pm is trivalent, with its 4f electrons held in the core, so their levels are left out of the gap.", "check_against_measurements": "This method missed its check: for six elements, differences between mean shifts were 0.32 V off, where 0.25 was allowed and predicting no change gives 0.44. That supports a large change's direction, and not its size. The other quantities are unchecked. No measured shift was compared for Lu. No measured shift was compared for Pm.", "limits": "There is no silicon channel, gate metal or fixed charge, and the layer was put at the interface by hand. The potentials have no explicit long-range electrostatics. PET-MAD's energies favour large dipoles more than r²SCAN's do, so it probably exaggerates differences between layers. The slab's free faces can set its gap. The melt's height is fixed by an assumed volume for each oxide, which the added thickness mostly repeats.", "note": "This is one small glass. Its step scatters from glass to glass by 0.6 to 1.2 V, depending on the layer, so only the mean of many is a prediction. A state's shares are as our DFT code divides it among the atoms, and another division would give other shares.", "caution": "Some of these results are doubtful; see the notes after them.", "zero_of_the_shifts": "The blank only adds HfO₂ to HfO₂, which should shift nothing, yet its vacuum step lies 0.26 ± 0.05 V from that of the stack with no layer, for an unknown cause. So the zero of these shifts is unsure by about that much, and those from the blank were mostly more negative than the measured ones.", "threshold_shift_of_all_cells_V": {"mean": -0.288, "standard_error": 0.068, "cells": 128, "mean_from_the_stack_with_no_layer": -0.024}, "r2SCAN": {"vacuum_step_hafnia_less_silica_eV": -0.632, "slab_gap_eV": 4.373, "highest_filled_state_shares": {"Si": 0.0, "O": 0.96, "Hf": 0.04, "Lu": 0.0, "Pm": 0.0}, "lowest_empty_state_shares": {"Si": 0.0, "O": 0.4, "Hf": 0.59, "Lu": 0.0, "Pm": 0.0}, "threshold_shift_V": -1.285, "largest_force_left_eV_per_angstrom": 0.106, "dopants": {"Lu": {"effective_coordination_number": 5.15, "oxygen_bond_angstrom": 2.208, "share_of_its_oxygens_on_Si": 0.61, "share_of_its_oxygens_on_Hf": 0.46}, "Pm": {"effective_coordination_number": 5.7, "oxygen_bond_angstrom": 2.401, "share_of_its_oxygens_on_Si": 0.42, "share_of_its_oxygens_on_Hf": 0.58}}, "Si_O_Si_bridges": 41, "oxygens_on_one_Si": 14, "O_O_bonds": 0}, "structure_from_the_learned_potentials": {"cell_angstrom": [10.5, 10.5, 29.0], "elements": "Si Si O O Si O Si O O O O O Si O O O Si O O O O Si O O Si O O O O O Si O O O O O O Si O O Si O O O Si O O O O O O Si O Si O O O Si O Si Si O Si Si Si Si Si O Si O Si O O O O Hf O Hf O O Hf O O Hf Hf Hf O Hf Hf O Hf O O O O O O O O Hf Hf O O O Hf Hf O Hf O O O O O Hf O O Hf Hf O O O Hf O O O O O Hf O O O Hf Hf O O O O Hf Hf Hf O O O O O Lu Lu Lu O Pm O O Lu O Lu O O O O Lu O Pm O O", "tags": "11101100101010010100111100111001100011101110011100100000011110100000011022212222111112112111122221212221221222112112221111211121112221221121212111111111111111111111", "positions_angstrom": [[9.448, 7.358, 11.572], [0.233, 4.722, 11.56], [9.39, 7.792, 10.031], [8.092, 8.083, 7.782], [0.15, 2.517, 9.108], [8.321, 8.017, 12.543], [3.524, 4.917, 7.808], [3.116, 3.634, 6.864], [3.279, 3.022, 12.675], [4.098, 6.416, 5.316], [1.646, 5.36, 11.149], [0.769, 2.7, 5.887], [1.193, 8.791, 12.618], [2.774, 8.664, 6.286], [2.64, 6.227, 7.449], [9.263, 1.443, 12.42], [5.498, 5.743, 5.948], [10.333, 3.717, 10.248], [1.29, 6.825, 5.36], [4.812, 10.078, 5.88], [3.629, 7.126, 10.26], [3.212, 5.615, 10.73], [0.039, 4.151, 13.028], [5.106, 1.645, 9.254], [6.309, 0.128, 6.074], [5.06, 5.32, 7.455], [9.04, 9.389, 14.81], [4.741, 9.646, 10.494], [3.441, 4.665, 9.423], [6.863, 2.955, 7.518], [2.055, 2.389, 6.843], [7.662, 2.009, 9.679], [2.506, 8.88, 11.702], [10.346, 6.828, 7.701], [1.585, 2.335, 8.401], [8.13, 5.674, 8.795], [0.115, 9.783, 11.871], [7.825, 2.099, 12.85], [7.654, 3.518, 12.066], [6.619, 6.899, 5.892], [0.011, 0.853, 11.611], [10.443, 1.194, 10.017], [9.038, 6.814, 14.786], [3.594, 10.123, 8.315], [2.75, 7.057, 6.055], [4.079, 5.474, 12.111], [3.602, 0.458, 13.244], [6.666, 1.05, 12.9], [6.418, 1.572, 5.315], [9.166, 7.465, 5.46], [9.33, 5.678, 11.481], [3.431, 10.082, 6.709], [10.021, 4.987, 5.95], [7.791, 7.989, 6.175], [2.642, 0.963, 6.345], [6.151, 4.342, 5.341], [6.517, 0.387, 7.659], [3.953, 8.427, 11.194], [4.897, 7.995, 12.47], [4.12, 0.419, 9.658], [2.927, 1.53, 12.272], [9.66, 3.036, 7.87], [5.04, 6.459, 13.101], [9.029, 7.041, 8.622], [10.364, 6.546, 6.09], [6.956, 3.012, 5.884], [6.589, 1.735, 8.545], [8.534, 3.008, 5.488], [9.867, 3.431, 6.295], [6.515, 5.893, 13.056], [8.218, 8.11, 14.193], [7.341, 9.453, 5.622], [5.887, 7.326, 23.679], [8.279, 9.074, 21.672], [3.079, 0.325, 23.626], [4.362, 3.478, 17.565], [5.558, 2.075, 21.868], [9.696, 0.321, 22.157], [5.886, 0.326, 23.679], [3.03, 9.076, 21.669], [9.426, 5.648, 19.357], [6.779, 8.101, 14.897], [9.572, 3.699, 20.055], [10.108, 1.932, 19.299], [0.879, 4.715, 16.97], [7.03, 9.074, 23.256], [2.111, 7.53, 18.874], [5.708, 0.536, 17.611], [4.445, 7.325, 22.152], [9.835, 8.959, 17.492], [0.663, 8.867, 19.007], [7.39, 9.748, 17.801], [7.18, 7.559, 19.626], [5.558, 5.574, 21.867], [3.029, 2.076, 21.67], [0.637, 0.322, 23.682], [3.029, 5.578, 21.67], [4.686, 3.593, 15.685], [8.327, 3.826, 23.631], [7.756, 3.008, 16.429], [1.782, 5.572, 23.257], [5.886, 3.826, 23.681], [0.307, 9.074, 21.869], [1.008, 2.632, 18.02], [7.032, 5.574, 23.257], [1.782, 2.073, 23.257], [5.527, 6.416, 17.576], [7.031, 2.074, 23.258], [0.637, 3.823, 23.685], [3.078, 3.825, 23.625], [6.196, 2.63, 17.776], [4.506, 4.376, 19.651], [8.279, 2.076, 21.673], [5.976, 5.968, 19.464], [9.718, 6.14, 17.423], [3.079, 7.325, 23.628], [9.694, 7.323, 22.157], [4.446, 3.826, 22.153], [9.272, 0.115, 19.991], [4.367, 7.066, 20.059], [1.562, 6.337, 15.929], [2.764, 5.763, 19.565], [0.307, 5.573, 21.87], [0.21, 0.852, 15.942], [3.001, 5.028, 17.644], [9.95, 7.487, 20.035], [0.306, 2.073, 21.872], [1.82, 0.86, 17.26], [7.081, 0.996, 15.951], [8.859, 1.74, 17.764], [0.638, 7.323, 23.682], [1.783, 9.072, 23.256], [9.695, 3.822, 22.158], [9.732, 3.739, 16.126], [8.328, 7.325, 23.632], [8.328, 0.324, 23.63], [5.746, 0.084, 19.591], [7.4, 9.5, 19.816], [4.446, 0.326, 22.154], [8.848, 10.496, 16.551], [5.557, 9.076, 21.866], [1.824, 9.318, 17.08], [8.279, 5.577, 21.672], [4.743, 9.754, 16.44], [0.381, 7.399, 12.313], [0.346, 8.023, 15.73], [3.359, 4.306, 14.313], [8.061, 4.022, 10.018], [7.627, 5.093, 18.547], [3.627, 7.539, 16.649], [8.294, 2.695, 14.348], [1.783, 3.483, 15.477], [7.576, 6.499, 16.739], [1.458, 8.894, 14.168], [8.226, 4.925, 13.742], [4.216, 6.383, 14.492], [1.24, 1.525, 12.456], [3.715, 1.57, 17.6], [1.152, 0.357, 19.096], [0.152, 2.54, 14.53], [0.899, 5.122, 19.064], [5.463, 10.143, 14.156], [7.261, 4.783, 15.667], [3.056, 1.114, 10.671]]}, "structure_after_r2SCAN": {"cell_angstrom": [10.5, 10.5, 29.0], "elements": "Si Si O O Si O Si O O O O O Si O O O Si O O O O Si O O Si O O O O O Si O O O O O O Si O O Si O O O Si O O O O O O Si O Si O O O Si O Si Si O Si Si Si Si Si O Si O Si O O O O Hf O Hf O O Hf O O Hf Hf Hf O Hf Hf O Hf O O O O O O O O Hf Hf O O O Hf Hf O Hf O O O O O Hf O O Hf Hf O O O Hf O O O O O Hf O O O Hf Hf O O O O Hf Hf Hf O O O O O Lu Lu Lu O Pm O O Lu O Lu O O O O Lu O Pm O O", "tags": "11101100101010010100111100111001100011101110011100100000011110100000011022212222111112112111122221212221221222112112221111211121112221221121212111111111111111111111", "positions_angstrom": [[9.474, 7.278, 11.484], [0.259, 4.659, 11.498], [9.497, 7.782, 9.974], [8.092, 8.083, 7.782], [0.142, 2.464, 9.08], [8.269, 7.941, 12.308], [3.524, 4.917, 7.808], [3.116, 3.634, 6.864], [3.17, 3.046, 12.488], [4.098, 6.416, 5.316], [1.651, 5.344, 11.083], [0.769, 2.7, 5.887], [1.229, 8.705, 12.511], [2.774, 8.664, 6.286], [2.64, 6.227, 7.449], [9.221, 1.302, 12.272], [5.498, 5.743, 5.948], [10.355, 3.632, 10.229], [1.29, 6.825, 5.36], [4.812, 10.078, 5.88], [3.699, 7.056, 10.159], [3.224, 5.576, 10.682], [0.017, 4.074, 12.949], [5.115, 1.642, 9.26], [6.309, 0.128, 6.074], [5.06, 5.32, 7.455], [9.069, 9.211, 14.512], [4.778, 9.609, 10.448], [3.456, 4.6, 9.4], [6.863, 2.955, 7.518], [2.055, 2.389, 6.843], [7.71, 1.958, 9.634], [2.521, 8.774, 11.567], [10.346, 6.828, 7.701], [1.585, 2.335, 8.401], [8.13, 5.674, 8.795], [0.152, 9.681, 11.75], [7.748, 1.914, 12.676], [7.585, 3.372, 11.956], [6.619, 6.899, 5.892], [-0.009, 0.738, 11.482], [10.423, 1.094, 9.896], [8.914, 6.672, 14.548], [3.594, 10.123, 8.315], [2.75, 7.057, 6.055], [4.084, 5.449, 12.057], [3.54, 0.476, 13.212], [6.608, 0.846, 12.665], [6.418, 1.572, 5.315], [9.166, 7.465, 5.46], [9.358, 5.606, 11.375], [3.431, 10.082, 6.709], [10.021, 4.987, 5.95], [7.791, 7.989, 6.175], [2.642, 0.963, 6.345], [6.151, 4.342, 5.341], [6.517, 0.387, 7.659], [3.988, 8.361, 11.094], [4.91, 7.951, 12.393], [4.14, 0.397, 9.65], [2.881, 1.515, 12.203], [9.66, 3.036, 7.87], [5.094, 6.409, 13.022], [9.029, 7.041, 8.622], [10.364, 6.546, 6.09], [6.956, 3.012, 5.884], [6.589, 1.735, 8.545], [8.534, 3.008, 5.488], [9.867, 3.431, 6.295], [6.557, 5.836, 12.875], [8.145, 7.995, 13.94], [7.341, 9.453, 5.622], [5.855, 6.994, 23.275], [8.247, 8.743, 21.268], [3.047, -0.007, 23.223], [4.26, 3.175, 17.222], [5.526, 1.744, 21.464], [9.664, -0.01, 21.754], [5.854, -0.006, 23.276], [2.997, 8.744, 21.266], [9.375, 5.345, 18.987], [6.708, 8.079, 14.62], [9.545, 3.399, 19.672], [10.091, 1.63, 18.961], [0.834, 4.466, 16.64], [6.998, 8.743, 22.853], [2.058, 7.236, 18.553], [5.625, 0.246, 17.316], [4.413, 6.993, 21.749], [9.76, 8.713, 17.171], [0.604, 8.594, 18.681], [7.31, 9.433, 17.443], [7.205, 7.193, 19.172], [5.526, 5.243, 21.463], [2.997, 1.744, 21.266], [0.605, -0.01, 23.279], [2.997, 5.246, 21.267], [4.633, 3.407, 15.367], [8.295, 3.494, 23.228], [7.655, 2.822, 16.229], [1.75, 5.24, 22.854], [5.854, 3.494, 23.277], [0.275, 8.742, 21.466], [0.99, 2.337, 17.718], [7.0, 5.242, 22.854], [1.75, 1.741, 22.854], [5.465, 6.178, 17.256], [6.999, 1.742, 22.854], [0.605, 3.491, 23.282], [3.045, 3.493, 23.222], [6.083, 2.352, 17.509], [4.455, 4.053, 19.28], [8.246, 1.744, 21.269], [5.934, 5.614, 19.089], [9.702, 5.94, 17.086], [3.046, 6.994, 23.225], [9.662, 6.991, 21.754], [4.414, 3.494, 21.75], [9.246, -0.239, 19.589], [4.352, 6.753, 19.669], [1.567, 6.031, 15.501], [2.708, 5.469, 19.194], [0.274, 5.241, 21.467], [0.144, 0.599, 15.67], [2.966, 4.792, 17.283], [9.906, 7.173, 19.664], [0.274, 1.742, 21.469], [1.774, 0.556, 16.922], [6.954, 0.739, 15.683], [8.782, 1.489, 17.46], [0.606, 6.991, 23.278], [1.751, 8.74, 22.853], [9.662, 3.491, 21.755], [9.669, 3.536, 15.882], [8.296, 6.994, 23.228], [8.296, -0.008, 23.226], [5.697, -0.255, 19.274], [7.361, 9.146, 19.433], [4.414, -0.005, 21.751], [8.773, 10.26, 16.252], [5.525, 8.744, 21.463], [1.76, 9.002, 16.806], [8.246, 5.245, 21.269], [4.65, 9.449, 16.16], [0.368, 7.318, 12.298], [0.315, 7.752, 15.448], [3.217, 4.307, 14.171], [8.056, 3.995, 9.972], [7.589, 4.731, 18.152], [3.578, 7.332, 16.434], [8.212, 2.471, 14.182], [1.746, 3.176, 15.241], [7.517, 6.37, 16.488], [1.54, 8.784, 14.049], [8.211, 4.74, 13.6], [4.281, 6.325, 14.412], [1.187, 1.453, 12.337], [3.666, 1.26, 17.224], [1.124, 0.07, 18.767], [0.071, 2.301, 14.307], [0.853, 4.83, 18.704], [5.396, 10.018, 13.97], [7.211, 4.612, 15.451], [3.035, 1.051, 10.623]]}, "notes_on_the_results": {"known_limit": "Where our DFT code holds a lanthanide's 4f shell in the core, it uses pslibrary's PAW files with an added f projector. That projector was set by agreement with VASP, so a repeat in VASP isn't wholly independent. "}, "run_times": ["melt and quench of 2 cells with the learned potential PET-MAD, 64 runs (164 atoms): 2,552 to 5,030 s each on 4 vCPUs (AMD EPYC, Intel Xeon).", "r²SCAN relaxation in our DFT code, 128 runs (164 atoms): 147 to 1,136 s each on 16 vCPUs (AMD EPYC, Intel Xeon).", "HSE06 single point in our DFT code, 4 runs (164 atoms): 464 to 1,301 s each on 16 vCPUs (AMD EPYC, Intel Xeon)."]}